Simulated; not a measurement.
{"material": "amorphous Tb₀.₈Si₀.₂O₁.₆ on SiGe", "family": "amorphous insulators on silicon, germanium and other cubic channels", "design": {"channel": "SiGe", "host": "Tb", "guest": "Si", "share": 0.2, "nitrogen": 0}, "what": "one periodic stack of amorphous Tb₀.₈Si₀.₂O₁.₆ and SiGe(001), with two interfaces", "formula": "Tb36Ge44O88Si53", "method": "A stack is periodic, with two abrupt interfaces on SiGe(001), and has no native oxide, interlayer, hydrogen or fixed charge. The insulator has just enough extra anions to take the electrons of the faces' cut bonds. The channel is an unstrained, ordered cell of eight atoms, and not a random alloy. The insulator was melted and quenched between the faces by the learned potential PET-MAD, with every mass set to 25 u, under restraints that keep the channel whole, its back bonds free of anions, the anions apart and the film unpolarised. Then r²SCAN relaxed it for up to about eight steps at one k-point, with the channel's inner planes held, and lined up the two sides by the potentials at their atoms. The insulator's edges are medians over 6 cells of the glass alone, which PET-MAD quenched and r²SCAN relaxed. They are from PBE0 with 1/ε∞ of exact exchange, in one snapshot of PET-MAD's zero-point and 300 K vibrations. The channel's edges are HSE06's at r²SCAN's lattice, with the valence edge raised as spin–orbit coupling raises r²SCAN's. The code is our DFT code, but for the channel's lattice and spin–orbit shift and the glass's ε∞, which are VASP's.", "check_against_measurements": {"summary": "This method failed its check, against internal photoemission from one group on 12 channels and photoemission from seven groups on silicon. Between channels, a change in the insulator's conduction edge over the channel's valence edge was 0.68 eV off (root mean square), where 0.5 was allowed and predicting no change gives 0.70. A change of insulator was 0.69 eV off for electrons, against 0.64, and 0.87 for holes, against 0.92. Without silica, both were about twice as far off as predicting no change. Against internal photoemission, the conduction edges of insulators other than silica lay 0.5 eV too low on silicon, on average, and 0.5 eV too high on germanium. Barriers for holes were 0.7 eV too high on average, and Al₂O₃'s and HfO₂'s on silicon 0.9 to 2.3 eV too high. Nine of the alloy channels weren't compared, SiGe among them. The channel's gap, which the barrier for electrons subtracts, is unchecked, as are the density, the permittivity and the bonds.", "properties": {}}, "known_limit": "Where our DFT code holds a lanthanide's 4f shell in the core, it uses pslibrary's PAW files with an added f projector. That projector was set by agreement with VASP, so a repeat in VASP isn't wholly independent.", "caveats": ["The potential feels no long-range field, and it sets where the ions near the interface end up, and so the interface's dipole. Melting eight pairs again in r²SCAN moved their mean barriers by up to 0.7 eV, and the standard errors leave that out.", "A stack has a gap if r²SCAN gives it over 0.3 eV at its one k-point. The others are averaged in, and the mean is unsound if they are the majority.", "The learned potential treated Tb as Y. DFT has Tb with its 4f shell in the core, so the edges leave out any 4f levels.", "By our own rule, a cell is partly crystallised if its cations' strongest Bragg peak is over half a perfect crystal's. Glassy ones have 0.15 to 0.4 of it, and some lie between.", "The hybrid's gaps of these glasses can miss those of real films by about 2 eV either way. Silica's is 9.9 eV against a measured 8.9 (Afanas'ev and Stesmans, 2000)."], "this_stack": {"electron_barrier_ev": 2.204, "hole_barrier_ev": 2.958, "r2scan_gap_at_one_k_point_ev": 0.922}, "mean_of_all_stacks": {"electron_barrier_ev": 2.383, "hole_barrier_ev": 2.779, "percent_with_a_gap": 90.0}, "partly_crystallised": false, "strongest_bragg_peak_of_the_cations": 0.239, "mean_atom_of_the_channel_faces": {"bonds_to_insulator_anions": 2.125, "bonds_to_insulator_cations": 0.0, "bonds_along_the_face": 0.0, "share_with_under_four_bonds": 0.0}, "largest_force_left_ev_angstrom": 0.321, "quench_ps": 14.1, "structure_from_learned_potential": {"lattice_angstrom": [[11.106, 0.0, 0.0], [0.0, 11.106, 0.0], [0.0, 0.0, 30.679]], "sites_fractional": [["Si", 0.021, 0.0127, 0.4543], ["Ge", 0.231, 0.226, 0.4495], ["Si", 0.0161, 0.5317, 0.4601], ["Ge", 0.2304, 0.7375, 0.4486], ["Si", 0.5443, 0.0248, 0.474], ["Ge", 0.7269, 0.2568, 0.4537], ["Si", 0.5277, 0.5037, 0.4523], ["Ge", 0.7312, 0.7373, 0.4519], ["Si", 0.1116, 0.3803, 0.4125], ["Ge", 0.3926, 0.1121, 0.4104], ["Si", 0.1202, 0.8809, 0.4046], ["Ge", 0.3832, 0.6186, 0.4101], ["Si", 0.6205, 0.378, 0.4016], ["Ge", 0.8753, 0.1268, 0.4129], ["Si", 0.6102, 0.8876, 0.412], ["Ge", 0.881, 0.6269, 0.4091], ["Si", 0.9989, 0.2514, 0.3648], ["Ge", 0.2528, 0.0048, 0.3621], ["Si", 0.0012, 0.7506, 0.3619], ["Ge", 0.2452, 0.4975, 0.3647], ["Si", 0.4977, 0.2469, 0.3613], ["Ge", 0.7466, 0.0007, 0.365], ["Si", 0.5019, 0.7529, 0.3641], ["Ge", 0.7531, 0.5037, 0.3615], ["Si", 0.1223, 0.125, 0.3168], ["Ge", 0.3778, 0.375, 0.3168], ["Si", 0.1223, 0.625, 0.3168], ["Ge", 0.3778, 0.875, 0.3168], ["Si", 0.6223, 0.125, 0.3168], ["Ge", 0.8778, 0.375, 0.3168], ["Si", 0.6223, 0.625, 0.3168], ["Ge", 0.8778, 0.875, 0.3168], ["Si", 0.0027, 0.0, 0.2715], ["Ge", 0.2472, 0.25, 0.2715], ["Si", 0.0027, 0.5, 0.2715], ["Ge", 0.2472, 0.75, 0.2715], ["Si", 0.5027, 0.0, 0.2715], ["Ge", 0.7472, 0.25, 0.2715], ["Si", 0.5027, 0.5, 0.2715], ["Ge", 0.7472, 0.75, 0.2715], ["Si", 0.1223, 0.375, 0.2263], ["Ge", 0.3778, 0.125, 0.2263], ["Si", 0.1223, 0.875, 0.2263], ["Ge", 0.3778, 0.625, 0.2263], ["Si", 0.6223, 0.375, 0.2263], ["Ge", 0.8778, 0.125, 0.2263], ["Si", 0.6223, 0.875, 0.2263], ["Ge", 0.8778, 0.625, 0.2263], ["Si", 0.0027, 0.25, 0.181], ["Ge", 0.2472, 0.0, 0.181], ["Si", 0.0027, 0.75, 0.181], ["Ge", 0.2472, 0.5, 0.181], ["Si", 0.5027, 0.25, 0.181], ["Ge", 0.7472, 0.0, 0.181], ["Si", 0.5027, 0.75, 0.181], ["Ge", 0.7472, 0.5, 0.181], ["Si", 0.1223, 0.125, 0.1358], ["Ge", 0.3778, 0.375, 0.1358], ["Si", 0.1223, 0.625, 0.1358], ["Ge", 0.3778, 0.875, 0.1358], ["Si", 0.6223, 0.125, 0.1358], ["Ge", 0.8778, 0.375, 0.1358], ["Si", 0.6223, 0.625, 0.1358], ["Ge", 0.8778, 0.875, 0.1358], ["Si", 0.9993, 0.0072, 0.0888], ["Ge", 0.2405, 0.2498, 0.0881], ["Si", 0.0069, 0.4956, 0.0869], ["Ge", 0.2444, 0.7506, 0.0866], ["Si", 0.5079, 0.9994, 0.0933], ["Ge", 0.7451, 0.252, 0.0873], ["Si", 0.4969, 0.5089, 0.0916], ["Ge", 0.7488, 0.748, 0.0896], ["Si", 0.1128, 0.3633, 0.0361], ["Ge", 0.3903, 0.1276, 0.0503], ["Si", 0.1231, 0.8918, 0.0421], ["Ge", 0.3841, 0.6277, 0.041], ["Si", 0.6185, 0.3939, 0.0465], ["Ge", 0.8713, 0.1233, 0.0391], ["Si", 0.6047, 0.8626, 0.0468], ["Ge", 0.8944, 0.6346, 0.0424], ["Si", 0.9729, 0.2438, 0.9848], ["Ge", 0.2961, 0.9836, 0.0015], ["Si", 0.9873, 0.7911, 0.9952], ["Ge", 0.2714, 0.4805, 0.9972], ["Si", 0.4813, 0.2783, 0.0064], ["Ge", 0.7462, 0.9631, 0.0011], ["Si", 0.4945, 0.7548, 0.9893], ["Ge", 0.7229, 0.5502, 0.002], ["O", 0.2233, 0.4055, 0.8186], ["O", 0.5652, 0.9713, 0.713], ["O", 0.9141, 0.3314, 0.6402], ["O", 0.3691, 0.8493, 0.9791], ["O", 0.781, 0.7478, 0.5071], ["O", 0.4136, 0.8633, 0.5922], ["O", 0.6676, 0.6482, 0.8524], ["Si", 0.4248, 0.5439, 0.5836], ["Tb", 0.9053, 0.2086, 0.8762], ["O", 0.9785, 0.1939, 0.7305], ["Tb", 0.5156, 0.5257, 0.8546], ["O", 0.8763, 0.3337, 0.9631], ["Si", 0.8015, 0.4661, 0.7418], ["O", 0.5527, 0.432, 0.7932], ["O", 0.9637, 0.1052, 0.5623], ["O", 0.3535, 0.1693, 0.5863], ["Si", 0.4853, 0.8563, 0.7293], ["O", 0.3926, 0.5965, 0.6324], ["O", 0.7379, 0.1365, 0.9064], ["Tb", 0.7106, 0.7318, 0.92], ["Tb", 0.3662, 0.021, 0.8159], ["Si", 0.9339, 0.7243, 0.6085], ["Tb", 0.1272, 0.5153, 0.5569], ["Tb", 0.7975, 0.5196, 0.6463], ["O", 0.8263, 0.0752, 0.6453], ["O", 0.6321, 0.1903, 0.746], ["O", 0.6414, 0.6214, 0.6676], ["Tb", 0.5551, 0.554, 0.7286], ["O", 0.1957, 0.0407, 0.7672], ["O", 0.9305, 0.8629, 0.5889], ["O", 0.7402, 0.4248, 0.5869], ["O", 0.1991, 0.3527, 0.7258], ["O", 0.8767, 0.8257, 0.7924], ["O", 0.5024, 0.4243, 0.4945], ["Tb", 0.6879, 0.8104, 0.8072], ["Tb", 0.7941, 0.9371, 0.5404], ["Si", 0.6966, 0.0623, 0.619], ["Tb", 0.0522, 0.5715, 0.9195], ["Tb", 0.5416, 0.7547, 0.6325], ["O", 0.1518, 0.9701, 0.6742], ["O", 0.432, 0.202, 0.8094], ["O", 0.0014, 0.0056, 0.8591], ["O", 0.8225, 0.6484, 0.5885], ["O", 0.9265, 0.7051, 0.6602], ["O", 0.009, 0.557, 0.7962], ["Tb", 0.7966, 0.2083, 0.6993], ["Tb", 0.4582, 0.2726, 0.6463], ["O", 0.7753, 0.364, 0.8672], ["Tb", 0.4467, 0.8306, 0.5286], ["O", 0.3741, 0.6499, 0.851], ["O", 0.0571, 0.3923, 0.8844], ["O", 0.8944, 0.6657, 0.8851], ["O", 0.2376, 0.5544, 0.9474], ["Tb", 0.0078, 0.8071, 0.8477], ["Tb", 0.0061, 0.02, 0.6266], ["Si", 0.6459, 0.0449, 0.7493], ["O", 0.7122, 0.4093, 0.7053], ["O", 0.9683, 0.9304, 0.4942], ["O", 0.5986, 0.9907, 0.7955], ["O", 0.4058, 0.8246, 0.6857], ["Tb", 0.969, 0.6861, 0.7405], ["O", 0.1133, 0.1987, 0.6363], ["O", 0.7145, 0.116, 0.5691], ["O", 0.2698, 0.9227, 0.8723], ["Tb", 0.9451, 0.0532, 0.7857], ["O", 0.1513, 0.671, 0.7134], ["Tb", 0.1486, 0.0489, 0.9049], ["O", 0.9249, 0.4944, 0.7144], ["O", 0.4386, 0.4045, 0.6978], ["O", 0.0522, 0.2424, 0.822], ["Tb", 0.8438, 0.2705, 0.5633], ["O", 0.6204, 0.9294, 0.5054], ["Tb", 0.161, 0.1629, 0.5518], ["O", 0.7238, 0.5298, 0.9434], ["Tb", 0.2159, 0.8588, 0.7303], ["Tb", 0.3754, 0.351, 0.7665], ["Tb", 0.4538, 0.2566, 0.5307], ["O", 0.6257, 0.6097, 0.468], ["O", 0.8601, 0.8553, 0.9782], ["O", 0.605, 0.161, 0.4784], ["O", 0.9668, 0.4981, 0.5079], ["O", 0.6563, 0.953, 0.9516], ["O", 0.8294, 0.3716, 0.7799], ["Tb", 0.0365, 0.3713, 0.7652], ["Tb", 0.1762, 0.1548, 0.7092], ["O", 0.023, 0.1594, 0.9454], ["Tb", 0.3084, 0.7476, 0.9075], ["O", 0.2314, 0.2187, 0.878], ["O", 0.3855, 0.8807, 0.7668], ["O", 0.1215, 0.6329, 0.4746], ["O", 0.1437, 0.6752, 0.872], ["Tb", 0.2201, 0.6177, 0.8058], ["O", 0.7023, 0.8972, 0.8746], ["O", 0.771, 0.337, 0.5005], ["O", 0.1704, 0.9779, 0.5801], ["O", 0.271, 0.2748, 0.5039], ["O", 0.5537, 0.2158, 0.9664], ["O", 0.6666, 0.9205, 0.61], ["O", 0.2647, 0.8081, 0.5001], ["O", 0.352, 0.14, 0.6796], ["O", 0.2898, 0.0754, 0.9538], ["Tb", 0.1005, 0.8402, 0.5398], ["O", 0.0525, 0.3315, 0.5705], ["O", 0.4618, 0.4003, 0.5859], ["O", 0.1149, 0.7872, 0.7868], ["O", 0.6181, 0.1594, 0.6464], ["O", 0.136, 0.4494, 0.6331], ["O", 0.3752, 0.3555, 0.9797], ["O", 0.7579, 0.592, 0.7639], ["Si", 0.6544, 0.0158, 0.9023], ["O", 0.5725, 0.7523, 0.7482], ["Tb", 0.6384, 0.2507, 0.818], ["Tb", 0.7209, 0.554, 0.5359], ["Si", 0.1486, 0.3192, 0.8524], ["Tb", 0.2629, 0.5277, 0.6868], ["O", 0.4218, 0.0294, 0.5032], ["O", 0.5304, 0.3493, 0.8872], ["Tb", 0.4141, 0.2072, 0.9124], ["Tb", 0.8325, 0.5304, 0.8356], ["O", 0.0653, 0.7552, 0.9531], ["O", 0.8115, 0.1461, 0.8195], ["O", 0.1211, 0.1101, 0.4751], ["O", 0.501, 0.7214, 0.9353], ["O", 0.3549, 0.5591, 0.7548], ["O", 0.6442, 0.6926, 0.9944], ["O", 0.788, 0.0258, 0.7377], ["Si", 0.0547, 0.3299, 0.6255], ["Tb", 0.3212, 0.0013, 0.6293], ["O", 0.0606, 0.6838, 0.5833], ["Tb", 0.6928, 0.3339, 0.9319], ["O", 0.522, 0.0602, 0.8851], ["O", 0.5369, 0.6377, 0.5661], ["O", 0.3104, 0.5619, 0.5514]]}, "structure_after_r2scan": {"lattice_angstrom": [[11.106, 0.0, 0.0], [0.0, 11.106, 0.0], [0.0, 0.0, 30.679]], "sites_fractional": [["Si", 0.0195, 0.0037, 0.4517], ["Ge", 0.2249, 0.2283, 0.4492], ["Si", 0.0251, 0.5294, 0.4567], ["Ge", 0.2363, 0.7398, 0.4456], ["Si", 0.542, 0.017, 0.4725], ["Ge", 0.725, 0.2531, 0.4552], ["Si", 0.5237, 0.4963, 0.4511], ["Ge", 0.7283, 0.7263, 0.4534], ["Si", 0.1144, 0.38, 0.4097], ["Ge", 0.3894, 0.1145, 0.4123], ["Si", 0.123, 0.879, 0.4022], ["Ge", 0.3832, 0.6153, 0.409], ["Si", 0.6219, 0.3729, 0.4017], ["Ge", 0.8728, 0.1243, 0.4133], ["Si", 0.6127, 0.8795, 0.4132], ["Ge", 0.8798, 0.6237, 0.4096], ["Si", 0.9968, 0.2496, 0.3642], ["Ge", 0.2541, 0.0068, 0.3615], ["Si", 0.9994, 0.7485, 0.3615], ["Ge", 0.2462, 0.4966, 0.3628], ["Si", 0.4955, 0.2451, 0.3614], ["Ge", 0.7443, 0.9977, 0.365], ["Si", 0.5022, 0.7512, 0.3637], ["Ge", 0.752, 0.5013, 0.3613], ["Si", 0.1223, 0.125, 0.3168], ["Ge", 0.3778, 0.375, 0.3168], ["Si", 0.1223, 0.625, 0.3168], ["Ge", 0.3778, 0.875, 0.3168], ["Si", 0.6223, 0.125, 0.3168], ["Ge", 0.8778, 0.375, 0.3168], ["Si", 0.6223, 0.625, 0.3168], ["Ge", 0.8778, 0.875, 0.3168], ["Si", 0.0027, 0.0, 0.2715], ["Ge", 0.2472, 0.25, 0.2715], ["Si", 0.0027, 0.5, 0.2715], ["Ge", 0.2472, 0.75, 0.2715], ["Si", 0.5027, 0.0, 0.2715], ["Ge", 0.7472, 0.25, 0.2715], ["Si", 0.5027, 0.5, 0.2715], ["Ge", 0.7472, 0.75, 0.2715], ["Si", 0.1223, 0.375, 0.2263], ["Ge", 0.3778, 0.125, 0.2263], ["Si", 0.1223, 0.875, 0.2263], ["Ge", 0.3778, 0.625, 0.2263], ["Si", 0.6223, 0.375, 0.2263], ["Ge", 0.8778, 0.125, 0.2263], ["Si", 0.6223, 0.875, 0.2263], ["Ge", 0.8778, 0.625, 0.2263], ["Si", 0.0027, 0.25, 0.181], ["Ge", 0.2472, 0.0, 0.181], ["Si", 0.0027, 0.75, 0.181], ["Ge", 0.2472, 0.5, 0.181], ["Si", 0.5027, 0.25, 0.181], ["Ge", 0.7472, 0.0, 0.181], ["Si", 0.5027, 0.75, 0.181], ["Ge", 0.7472, 0.5, 0.181], ["Si", 0.1223, 0.125, 0.1358], ["Ge", 0.3778, 0.375, 0.1358], ["Si", 0.1223, 0.625, 0.1358], ["Ge", 0.3778, 0.875, 0.1358], ["Si", 0.6223, 0.125, 0.1358], ["Ge", 0.8778, 0.375, 0.1358], ["Si", 0.6223, 0.625, 0.1358], ["Ge", 0.8778, 0.875, 0.1358], ["Si", 0.0005, 0.0053, 0.0886], ["Ge", 0.2433, 0.2464, 0.0895], ["Si", 0.0076, 0.4938, 0.0873], ["Ge", 0.2469, 0.7487, 0.0878], ["Si", 0.5103, 0.9972, 0.0937], ["Ge", 0.7475, 0.2477, 0.0885], ["Si", 0.5, 0.504, 0.0923], ["Ge", 0.7529, 0.7441, 0.0894], ["Si", 0.1138, 0.3565, 0.0391], ["Ge", 0.3917, 0.1252, 0.0511], ["Si", 0.1271, 0.8876, 0.0427], ["Ge", 0.3848, 0.6235, 0.0434], ["Si", 0.6182, 0.3823, 0.0475], ["Ge", 0.8711, 0.1217, 0.0388], ["Si", 0.6069, 0.8578, 0.0482], ["Ge", 0.8992, 0.6284, 0.0393], ["Si", 0.9825, 0.2407, 0.9868], ["Ge", 0.3049, 0.9755, 0.0035], ["Si", 0.9967, 0.7938, 0.992], ["Ge", 0.2687, 0.4742, 0.0032], ["Si", 0.478, 0.2732, 0.0055], ["Ge", 0.7487, 0.9554, 0.0029], ["Si", 0.4985, 0.7448, 0.9925], ["Ge", 0.7228, 0.5354, 0.0045], ["O", 0.2354, 0.3691, 0.8191], ["O", 0.5712, 0.9269, 0.7158], ["O", 0.9092, 0.3149, 0.6412], ["O", 0.3733, 0.8391, 0.9825], ["O", 0.7762, 0.7333, 0.5087], ["O", 0.4115, 0.8515, 0.5951], ["O", 0.6701, 0.6239, 0.8565], ["Si", 0.4192, 0.5332, 0.5833], ["Tb", 0.9217, 0.1868, 0.878], ["O", 0.9731, 0.1777, 0.7301], ["Tb", 0.5218, 0.4931, 0.8542], ["O", 0.9014, 0.3402, 0.9614], ["Si", 0.8007, 0.4437, 0.7444], ["O", 0.5501, 0.3959, 0.793], ["O", 0.9442, 0.0772, 0.5603], ["O", 0.3354, 0.1575, 0.5834], ["Si", 0.4817, 0.8272, 0.7384], ["O", 0.3881, 0.5794, 0.6329], ["O", 0.7718, 0.1113, 0.917], ["Tb", 0.7122, 0.708, 0.9233], ["Tb", 0.2903, 0.0037, 0.8177], ["Si", 0.9379, 0.6907, 0.605], ["Tb", 0.1348, 0.4818, 0.5549], ["Tb", 0.7933, 0.5018, 0.6484], ["O", 0.8195, 0.0643, 0.6415], ["O", 0.6293, 0.1575, 0.7456], ["O", 0.6407, 0.6077, 0.6722], ["Tb", 0.5515, 0.5319, 0.7316], ["O", 0.1581, 0.0097, 0.764], ["O", 0.9275, 0.8285, 0.5848], ["O", 0.716, 0.4006, 0.5919], ["O", 0.1994, 0.3251, 0.7251], ["O", 0.8884, 0.8028, 0.7951], ["O", 0.4943, 0.4153, 0.493], ["Tb", 0.698, 0.7888, 0.8122], ["Tb", 0.7964, 0.9257, 0.5388], ["Si", 0.686, 0.0409, 0.6183], ["Tb", 0.0459, 0.523, 0.9215], ["Tb", 0.5355, 0.7402, 0.6373], ["O", 0.1487, 0.9432, 0.6714], ["O", 0.4155, 0.1583, 0.8114], ["O", 0.0164, 0.9858, 0.861], ["O", 0.8335, 0.6053, 0.5854], ["O", 0.9264, 0.6783, 0.657], ["O", 0.0128, 0.5332, 0.7987], ["Tb", 0.7936, 0.1893, 0.699], ["Tb", 0.4532, 0.2559, 0.6437], ["O", 0.7907, 0.3423, 0.8718], ["Tb", 0.452, 0.8215, 0.5303], ["O", 0.3744, 0.6123, 0.8568], ["O", 0.0764, 0.3538, 0.8852], ["O", 0.899, 0.6361, 0.8901], ["O", 0.2218, 0.5497, 0.9549], ["Tb", 0.021, 0.7811, 0.8526], ["Tb", 0.9958, 0.985, 0.6241], ["Si", 0.654, 0.013, 0.7478], ["O", 0.7098, 0.3886, 0.7083], ["O", 0.9729, 0.9168, 0.4916], ["O", 0.6258, 0.9678, 0.7966], ["O", 0.4071, 0.774, 0.6962], ["Tb", 0.9714, 0.6624, 0.7444], ["O", 0.0977, 0.1678, 0.6345], ["O", 0.6956, 0.0979, 0.5688], ["O", 0.2527, 0.8836, 0.8767], ["Tb", 0.9472, 0.0286, 0.786], ["O", 0.1479, 0.6454, 0.7132], ["Tb", 0.1339, 0.9929, 0.9199], ["O", 0.9227, 0.4747, 0.7165], ["O", 0.4399, 0.383, 0.6969], ["O", 0.0591, 0.2131, 0.8193], ["Tb", 0.8262, 0.2501, 0.5675], ["O", 0.62, 0.9207, 0.5041], ["Tb", 0.1413, 0.1399, 0.5472], ["O", 0.7137, 0.507, 0.9467], ["Tb", 0.2171, 0.8276, 0.7274], ["Tb", 0.3794, 0.3152, 0.7649], ["Tb", 0.4415, 0.2427, 0.528], ["O", 0.6212, 0.5999, 0.4687], ["O", 0.865, 0.8541, 0.9793], ["O", 0.6045, 0.1535, 0.4772], ["O", 0.9903, 0.4779, 0.5038], ["O", 0.6569, 0.9365, 0.9539], ["O", 0.8332, 0.3505, 0.7823], ["Tb", 0.0375, 0.349, 0.7655], ["Tb", 0.1634, 0.1311, 0.7057], ["O", 0.0321, 0.1458, 0.9507], ["Tb", 0.3039, 0.714, 0.9126], ["O", 0.2315, 0.1672, 0.8746], ["O", 0.3771, 0.8801, 0.7698], ["O", 0.1193, 0.6422, 0.4712], ["O", 0.1423, 0.6339, 0.8757], ["Tb", 0.2252, 0.5853, 0.8097], ["O", 0.7297, 0.8768, 0.8791], ["O", 0.7614, 0.3313, 0.5043], ["O", 0.157, 0.9545, 0.5755], ["O", 0.2536, 0.2752, 0.5052], ["O", 0.5454, 0.2053, 0.9657], ["O", 0.6652, 0.8976, 0.6101], ["O", 0.2748, 0.8047, 0.4976], ["O", 0.3437, 0.1238, 0.6775], ["O", 0.3, 0.057, 0.9533], ["Tb", 0.0994, 0.8054, 0.534], ["O", 0.0371, 0.3051, 0.5702], ["O", 0.4463, 0.3871, 0.5836], ["O", 0.1294, 0.7585, 0.7899], ["O", 0.6031, 0.1288, 0.6475], ["O", 0.1408, 0.4143, 0.632], ["O", 0.3734, 0.3575, 0.9827], ["O", 0.7577, 0.5698, 0.7671], ["Si", 0.6839, 0.9977, 0.9056], ["O", 0.559, 0.7239, 0.7626], ["Tb", 0.6275, 0.1938, 0.821], ["Tb", 0.705, 0.5297, 0.5375], ["Si", 0.1603, 0.2785, 0.851], ["Tb", 0.2631, 0.5021, 0.6869], ["O", 0.4243, 0.0246, 0.505], ["O", 0.5403, 0.3169, 0.8857], ["Tb", 0.4212, 0.1691, 0.9073], ["Tb", 0.8334, 0.5066, 0.8376], ["O", 0.0745, 0.7908, 0.9462], ["O", 0.8147, 0.1203, 0.8238], ["O", 0.1165, 0.1053, 0.4721], ["O", 0.5019, 0.7072, 0.9392], ["O", 0.3526, 0.5276, 0.756], ["O", 0.648, 0.6805, 0.9975], ["O", 0.7955, 0.0028, 0.7339], ["Si", 0.0475, 0.3039, 0.6245], ["Tb", 0.3064, 0.9933, 0.6237], ["O", 0.0663, 0.6533, 0.5812], ["Tb", 0.7015, 0.3103, 0.934], ["O", 0.566, 0.0565, 0.8822], ["O", 0.5363, 0.6231, 0.5688], ["O", 0.3098, 0.5628, 0.5502]]}, "definitions": "The barrier for holes is the channel's valence edge less the insulator's, and that for electrons is the insulator's conduction edge less the channel's. By our own rule, the glass's valence edge passes over one filled level for every 20 anions, which in oxides usually puts it 0.2 to 0.7 eV under the highest, and with nitrogen can put it further. Its conduction edge passes over up to as many empty levels that are spread over fewer than ten atoms.", "run_times": ["r²SCAN and HSE06 on the channel's crystal in our DFT code (8 atoms): 40 s on 16 vCPUs (AMD EPYC).", "melt, quench and vibrations of the glass with PET-MAD, 6 runs (104 atoms): 1,886 to 2,023 s each on 4 vCPUs (AMD EPYC).", "r²SCAN relaxation of the glass in our DFT code, 6 runs (104 atoms): 145 to 637 s each on 16 vCPUs (AMD EPYC, Intel Xeon).", "levels of the glass in our DFT code, once with HSE06 and twice with dielectric-dependent PBE0, 6 runs (104 atoms): 287 to 531 s each on 16 vCPUs (Intel Xeon).", "melt and quench of the insulator on the channel with PET-MAD, 10 runs (221 atoms): 1,000 to 1,328 s each on 16 vCPUs (AMD EPYC).", "r²SCAN relaxation of the stack in our DFT code, 10 runs (221 atoms): 140 to 437 s each on 16 vCPUs (AMD EPYC, Intel Xeon)."]}